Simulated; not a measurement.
{"formula": "La2Pt3Ge", "space_group": "Pmm2", "property": "relaxed structure and formation energy", "method": {"name": "r²SCAN", "program": "our DFT code", "known_error": "On alloys and other crystals with few anions or none in our tests, it missed measured formation enthalpies by 0.05 eV per atom and volumes by 1.5% on average. Its competing phases and elements may have used any of our builds. Put on one zero, their energies agreed within 0.13 meV per atom in nine of ten, but about one magnetic run in fifty ended in another state."}, "notes": ["A learned potential took the relaxation's first steps, and DFT finished it. No distortion of lower symmetry was looked for, except any that an order of spins or orbitals brings, so the crystal may be unstable against one.", "The values with spin–orbit coupling rest on a further run, with no atom moved. All the others leave it out. In our tests on six compounds, our DFT code and VASP differed by 0.01 eV per atom on average in the coupling's effect on the formation energy.", "The hull is built from a list of measured and predicted phases of these elements, in the same method. Most of those were relaxed by a learned potential and then loosely by DFT, which in a few left the potential's cell as it was.", "In our tests the cohesive energies of 22 transition metals missed by 0.4 eV per atom on average, and a compound carries its elements' errors in proportion.", "The states at the Fermi level are averaged over about 0.1 eV.", "A label such as La1 counts that element's sites, in the structure's order.", "The formation energy is relative to double hcp La, fcc Pt and diamond Ge.", "Our list of phases has no other structure of this formula, so none was compared."], "structure": {"cell": {"a": 3.957, "b": 4.375, "c": 7.856}, "sites": [["La", "1a", 0, 0, 0], ["La", "1b", 0, 0.5, 0.477], ["Pt", "1c", 0.5, 0, 0.3286], ["Pt", "1c", 0.5, 0, 0.6704], ["Pt", "1d", 0.5, 0.5, 0.1248], ["Ge", "1d", 0.5, 0.5, 0.8103]], "relaxed_in": "r²SCAN", "before_relaxation": {"source": "a calculated one from the Alexandria database", "space_group": "Pmm2", "cell": {"a": 3.93, "b": 4.394, "c": 7.948}, "sites": [["La", "1a", 0, 0, 0], ["La", "1b", 0, 0.5, 0.4749], ["Pt", "1c", 0.5, 0, 0.3294], ["Pt", "1c", 0.5, 0, 0.6696], ["Pt", "1d", 0.5, 0.5, 0.1237], ["Ge", "1d", 0.5, 0.5, 0.8102]]}}, "values": {"formation_energy_eV_per_atom": -1.157, "energy_above_hull_meV_per_atom": 29, "cohesive_energy_eV_per_atom": 5.95, "band_gap_eV": 0.0, "states_at_fermi_level_per_eV_per_atom": 0.49, "unenhanced_sommerfeld_coefficient_mJ_per_K2_per_mol_of_atoms": 1.16, "density_g_per_cm3": 11.43, "volume_Å3_per_atom": 22.67, "magnetic_order": "none", "formation_energy_with_spin_orbit_eV_per_atom": -1.127, "band_gap_with_spin_orbit_eV": 0.0, "states_at_fermi_level_with_spin_orbit_per_eV_per_atom": 0.5, "dimensions_of_bonding": 3, "is_polar": true, "nearest_neighbours_Å": {"Pt–Ge": 2.45, "Pt–Pt": 2.69, "La–Pt": 3.11}, "neighbours": {"La1": "8 Pt (4 at 3.11, 2 at 3.25 and 2 at 3.26 Å), 4 Ge at 3.30 Å and 2 La at 3.96 Å", "La2": "10 Pt (4 at 3.17, 4 at 3.32 and 2 at 3.40 Å), 2 Ge at 3.28 Å and 2 La at 3.96 Å", "Pt1": "3 Pt (1 at 2.69 and 2 at 2.71 Å) and 6 La (4 at 3.17 and 2 at 3.25 Å)", "Pt2": "2 Ge at 2.45 Å, 1 Pt at 2.69 Å and 6 La (2 at 3.26 and 4 at 3.32 Å)", "Pt3": "1 Ge at 2.47 Å, 2 Pt at 2.71 Å and 6 La (4 at 3.11 and 2 at 3.40 Å)", "Ge": "3 Pt (2 at 2.45 and 1 at 2.47 Å) and 6 La (2 at 3.28 and 4 at 3.30 Å)"}, "shortest_distances_of_other_pairs_Å": {"Ge–Ge": 3.96}, "lowest_mixture_of_other_formulas": [{"formula": "LaPtGe", "space_group": "I4_1md", "share_of_atoms": 0.5, "formation_energy_eV_per_atom": -1.206, "structure_is_from": "the Materials Project"}, {"formula": "La7Pt16", "space_group": "I-42m", "share_of_atoms": 0.383, "formation_energy_eV_per_atom": -1.148, "structure_is_by_analogy": true}, {"formula": "La3Pt4", "space_group": "R-3", "share_of_atoms": 0.117, "formation_energy_eV_per_atom": -1.23, "structure_is_from": "the Materials Project"}], "energy_above_that_mixture_meV_per_atom": 29}, "notes_on_the_results": {"notes": ["The relaxed crystal is itself among the listed phases, one from Alexandria.", "No lower state came from starting with parallel or opposed spins."]}, "run_times": {"relaxation_and_ground_state": ["The learned potential PET-MAD, first guess at the structure, which DFT may not use (6 atoms): 15 s on 4 vCPUs (AMD EPYC).", "Our DFT code, r²SCAN single point, 12 runs: from 9 s (6 atoms, 64 k-points, spin-polarised) to 52 s (12 atoms, 128 k-points, spin-polarised, light settings) on 4 vCPUs, summing to 5.7 min.", "Our DFT code, r²SCAN relaxation (6 atoms, 280 k-points, 6 steps): 36 s on 4 vCPUs (Intel Xeon 6975P-C).", "Our DFT code, r²SCAN single point with band energies (6 atoms, 320 k-points, bands at 282 k-points): 23 s on 4 vCPUs (Intel Xeon 6975P-C).", "Our DFT code, r²SCAN single point with density of states (6 atoms, 128 k-points, 1,024-point k-mesh for the density of states): 34 s on 4 vCPUs (Intel Xeon).", "Our DFT code, r²SCAN+SOC single point with density of states (6 atoms, 128 k-points, 1,024-point k-mesh for the density of states): 99 s on 4 vCPUs (Intel Xeon 6975P-C).", "Together these used 37 vCPU-minutes."]}}